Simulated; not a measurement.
{"formula": "TlAg3VSe4", "space_group": "P-43m", "property": "magnetic ground state among collinear orders", "method": {"name": "r²SCAN+rVV10", "program": "dft", "known_error": "On metals of V to Ni other than oxides and halides in our tests, it told rightly whether a magnet has a net moment or is an antiferromagnet in 82 of 96, made strong magnets' net moments 14% too large on average, and gave moments to 13 of 22 that have no magnetic order. Its competing phases and elements may have used any of our builds. Put on one zero, their energies agreed within 0.13 meV per atom in nine of ten, but about one magnetic run in fifty ended in another state."}, "notes": ["The moments are spins alone, and a site's is that within a sphere whose radius is about 0.4 of its atom's shortest bond.", "The values with spin–orbit coupling rest on a further run, with no atom moved and the spins started along c. All the others leave it out.", "Plain r²SCAN's moments in the antiferromagnetic metals that we tested were about right where the measured ones are large, but 1 to 2 μB too high where those are about 2 μB or less. Plain r²SCAN also gives moments, small or large, to many metals that have no magnetic order."], "caution": "Some of these results are doubtful; see the notes after them.", "values": {"magnetic_order": "antiferromagnetic", "kind_of_order_is_decided_in_this_method": false, "net_moment_μB_per_formula_unit": 0.0, "site_moments_μB": {"V": [1.1, -1.1], "Se": [0.03, -0.03]}, "with_spin_orbit": {"sizes_of_spin_moments_μB": {"V": 1.11}}, "without_it_on_the_same_k_points": {"sizes_of_spin_moments_μB": {"V": 1.1}}, "list_of_orders": [{"order": "the ground state's order (spins opposed in 1/3 of the V–V pairs at 6.30 Å)", "energy_meV_per_magnetic_atom": -2.2}, {"order": "spins opposed in half of the V–V pairs at 6.30 Å", "energy_meV_per_magnetic_atom": -1.7}, {"order": "parallel spins", "energy_meV_per_magnetic_atom": 0}, {"order": "spins opposed in 2/3 of the V–V pairs at 6.30 Å", "energy_meV_per_magnetic_atom": 10.9}, {"order": "spins opposed in all of the V–V pairs at 6.30 Å", "energy_meV_per_magnetic_atom": 69}]}, "structure": {"cell": {"a": 6.303}, "sites": [["Tl", "1a", 0, 0, 0], ["Ag", "3c", 0, 0.5, 0.5], ["V", "1b", 0.5, 0.5, 0.5], ["Se", "4e", 0.2809, 0.2809, 0.2809]], "relaxed_in": "r²SCAN+rVV10", "starting_structure": "a calculated one from the Open Quantum Materials Database"}, "ground_state": {"method": "r²SCAN+rVV10", "program": "dft", "energy_above_hull_meV_per_atom": 106}, "notes_on_the_results": {"notes": ["By their coarse meshes of k-points, the list's energies can be several meV off.", "The magnetic order is undecided, since the lowest states are too close to rank with confidence. One of them has a net moment of 1.0 μB per formula unit, and the values are for another. Spins are opposed in 1/3 of the V–V pairs at 6.30 Å and in 2/3 at 8.91 Å. The spins form alternating (100) layers, 6.3 Å apart. With its spins parallel, the net moment is 1.00 μB per formula unit, which counts the spin outside the spheres too.", "This is the lowest state found from ten collinear starts. The list's distances and energies, per V, are from rougher runs with fewer k-points, on the structure to which parallel spins first relaxed. With the two compared states relaxed and with the full k-points, this state lies 0.1 meV per V below parallel spins. The list leaves out the state without moments, which lies at +434.", "Parallel spins gain 14.2 meV per V on leaving the crystal's symmetry, under which the electrons share a degenerate level's orbitals equally. That comes from filling some of those orbitals rather than others, together with the distortion, and mostly from the filling if the atoms hardly move. The comparison of the orders allows for it.", "In its magnetic order, a distortion strains the crystal by up to 2.0%, which is averaged out in the structure that is given.", "The ground state's bands, in r²SCAN+rVV10, touch or overlap only slightly, and that functional can close a real gap."]}}